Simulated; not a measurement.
{"formula": "CuPuH2Cl8", "space_group": "P-1", "property": "relaxed structure and formation energy", "method": {"name": "r²SCAN+U+rVV10 (U = 3 eV on Cu)", "program": "dft", "known_error": "On molecular and organic crystals with hydrogen in our tests, none with a Hubbard U, it put 14 formation energies 0.1 eV per atom below their measured enthalpies, and made volumes 5% too small, on average."}, "notes": ["A learned potential took the relaxation's first steps, and DFT finished it. No distortion of lower symmetry was looked for, except any that an order of spins or orbitals brings, so the crystal may be unstable against one.", "The values with spin–orbit coupling rest on a further run, with no atom moved and the spins started along c. All the others leave it out. With Pa to Cm we haven't tested the coupling's effect on the formation energy against measurement, and it can differ much between functionals and between programs.", "The hull is built from a list of measured and predicted phases of these elements, in the same method. Most of those were relaxed by a learned potential and then loosely by DFT, which in a few left the potential's cell as it was.", "The energies of the metals with a U, and of O₂, F₂ and Cl₂, each have a shift that is fitted to measured formation enthalpies.", "The density takes Pu's mass number as 244.", "A label such as Cl1 counts that element's sites, in the structure's order.", "Through its 6 Cl, Cu shares edges with 2 Pu. Through its 6 Cl, Pu shares edges with 2 Cu.", "Our list of phases has no other structure of this formula, so none was compared.", "A partly filled 5f shell has several states in r²SCAN, and a calculation can end in one that is up to 0.1 eV per atom above the lowest, with another gap and another ranking of the magnetic orders.", "The moments on plutonium are the spins alone, without the orbital moment, which opposes the spin and is usually as large or larger. The real moments on plutonium, and their order, may be quite different, or they may vanish.", "Plutonium has no stable isotope, so this crystal is radioactive.", "With spin–orbit coupling a gap in r²SCAN+U+rVV10 is usually too narrow, so it needn't be nearer the real one than the gap without.", "r²SCAN+U+rVV10 can choose the wrong magnetic order, or give one to a crystal that really has none."], "caution": "Some of these results are doubtful; see the notes after them.", "structure": {"cell": {"a": 6.006, "b": 7.344, "c": 7.299, "alpha": 119.99, "beta": 87.54, "gamma": 89.56}, "sites": [["Cu", "1a", 0, 0, 0], ["Pu", "1c", 0, 0.5, 0], ["H", "2i", 0.2766, 0.9913, 0.3492], ["Cl", "2i", 0.2206, 0.6957, 0.832], ["Cl", "2i", 0.224, 0.1366, 0.836], ["Cl", "2i", 0.2672, 0.6642, 0.2985], ["Cl", "2i", 0.2651, 0.1715, 0.3549]], "relaxed_in": "r²SCAN+U+rVV10 (U = 3 eV on Cu)", "before_relaxation": {"source": "a calculated one from the Alexandria database", "space_group": "P-1", "cell": {"a": 6.55, "b": 7.19, "c": 7.586, "alpha": 103.66, "beta": 93.88, "gamma": 92.57}, "sites": [["Cu", "1a", 0, 0, 0], ["Pu", "1c", 0, 0.5, 0], ["H", "2i", 0.2737, 0.9097, 0.3445], ["Cl", "2i", 0.2063, 0.7511, 0.8717], ["Cl", "2i", 0.2107, 0.2032, 0.8776], ["Cl", "2i", 0.2359, 0.5861, 0.2893], ["Cl", "2i", 0.2761, 0.0918, 0.3461]]}}, "values": {"formation_energy_eV_per_atom": -1.205, "energy_above_hull_meV_per_atom": 35, "band_gap_eV": 1.07, "gap_is_direct": false, "least_direct_gap_eV": 1.11, "density_g_per_cm3": 3.54, "volume_Å3_per_atom": 23.2, "magnetic_order": "ferrimagnetic", "kind_of_order_is_decided_in_this_method": false, "net_moment_μB_per_formula_unit": 3.0, "formation_energy_with_spin_orbit_eV_per_atom": -1.212, "band_gap_with_spin_orbit_eV": 0.93, "dimensions_of_bonding": 1, "is_polar": false, "nearest_neighbours_Å": {"H–Cl": 1.3, "Cu–Cl": 2.31, "Pu–Cl": 2.55}, "neighbours": {"Cu": "6 Cl (4 at 2.31 and 2 at 2.82 Å) [CuCl₆ octahedron, uneven bonds]", "Pu": "6 Cl (2 at 2.55 and 4 at 2.64 Å) [PuCl₆ octahedron, angles 77 to 103°]", "H": "1 Cl at 1.30 Å, facing 1 Cl at 2.24 Å (Cl–H···Cl 172°)", "Cl1 and Cl2": "1 Cu at 2.31 Å and 1 Pu at 2.64 Å", "Cl3": "1 H at 2.24 Å (bonded to another atom) and 1 Pu at 2.55 Å", "Cl4": "1 H at 1.30 Å and 1 Cu at 2.82 Å"}, "shortest_distances_of_other_pairs_Å": {"Cu–Pu": 3.67}, "lowest_mixture_of_other_formulas": [{"formula": "PuCl4", "space_group": "C2/c", "share_of_atoms": 0.417, "formation_energy_eV_per_atom": -2.061, "structure_is_by_analogy": true}, {"formula": "HCl", "space_group": "Cmc2_1", "share_of_atoms": 0.333, "formation_energy_eV_per_atom": -0.576, "structure_is_from": "the Materials Project"}, {"formula": "CuCl2", "space_group": "C2/m", "share_of_atoms": 0.25, "formation_energy_eV_per_atom": -0.754, "structure_is_from": "the Materials Project"}], "energy_above_that_mixture_meV_per_atom": 35}, "notes_on_the_results": {"notes": ["The crystal's relaxation moved far from the starting structure.", "The strongest bonds, judged by their lengths, form chains, and the shortest contact between those is H–Cl at 3.16 Å. Between atoms other than H it is Cl–Cl at 3.59 Å.", "The formation energy is relative to Cu's fitted energy, distorted δ-Pu (not its usual form, antiferromagnetic in r²SCAN+rVV10, unlike the real metal), H₂ molecules and Cl₂'s fitted energy.", "The magnetic order is undecided, since the lowest states are too close to rank with confidence.", "The gap depends on the order: in r²SCAN+U+rVV10 and on the same k-points, another state, with opposed spins and no net moment, has a gap that is 0.06 eV wider.", "Occupations of the d shells' natural orbitals, out of 1 for each spin, with U = 3 eV on Cu: Cu, majority 1.00 × 3, 0.99 × 2 and minority 1.00 × 3, 0.99, 0.46.", "The electrons with a U may settle in several states, and this is the lowest that a search found in this cell.", "The band gap is indirect, from Γ to the zone-boundary point k = (0, 0.5, 0). Both edges of the gap belong to the majority spin. The least direct gap within one spin lies at the zone-boundary point k = (0, 0.5, −0.5). r²SCAN puts the filled 5f levels of plutonium too high and the empty ones too low, so the real gap may be much wider than r²SCAN's, as it was by 1.5 to 2 eV in our tests of three dioxides. Here k is in the reciprocal axes of the conventional cell."]}, "run_times": {"relaxation_and_ground_state": ["The learned potential PET-OMat, first guess at the structure, which DFT may not use (12 atoms): 17 s on 4 vCPUs (AMD EPYC).", "r²SCAN+U+rVV10 single point, 27 runs (spin-polarised): from 21 s (12 atoms, 36 k-points, light settings) to 15 min (24 atoms, 48 k-points, light settings) on 16 vCPUs, summing to 46 min.", "r²SCAN+U+rVV10 single point, 2 runs (12 atoms, 3×3×3 k-mesh, spin-polarised, light settings): 65 s to 1.7 min each on 4 vCPUs (Intel Xeon).", "r²SCAN+U+rVV10 search for the lowest filling of the orbitals, 2 runs (12 atoms, 8 k-points, spin-polarised, light settings): 74 s to 1.9 min each on 4 vCPUs (Intel Xeon).", "r²SCAN+U+rVV10 relaxation, 5 runs (spin-polarised): from 2.6 min (12 atoms, 64 k-points, 2 steps) to 11 min (24 atoms, 75 k-points, 4 steps) on 16 vCPUs (Intel Xeon), summing to 32 min.", "r²SCAN+U+rVV10 single point with band energies, 3 runs (12 atoms, spin-polarised): from 62 s (36 k-points, bands at 19 k-points) to 3.9 min (150 k-points, bands at 145 k-points) on 16 vCPUs (Intel Xeon), summing to 6.7 min.", "r²SCAN+U+rVV10+SOC single point with band energies, 2 runs (12 atoms, 36 k-points): 7.5 min (bands at 19 k-points) and 14 min (with a search for the band edges over many further k-points) on 16 vCPUs (Intel Xeon).", "Together these used 29 vCPU-hours."]}}